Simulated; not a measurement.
{"formula": "MgZnO2", "space_group": "P3m1", "property": "phonon spectrum", "method": {"name": "harmonic phonons by finite displacements in r²SCAN", "program": "The DFT code for the forces and phonopy 4.13 for the interpolation, with our own scripts for the force constants and sums", "known_error": "In our tests of r²SCAN on insulators without moments, the highest optical frequency at Γ, without any longitudinal shift, was typically 1.3% from the measured one (91 crystals) and the entropy at 298 K 1.2% (62), with nine in ten within about 6 and 4%, but one soft polar mode was 30% too low."}, "notes": ["The force constants are from frozen waves at 8 distinct wavevectors, on a superlattice that is at least 10 Å across.", "The LO–TO splitting is from Born charges and ε∞ found by perturbation theory with r²SCAN.", "The optical frequencies at Γ are without the shift of the longitudinal modes.", "The sums over the modes are given whether or not the crystal survives to each temperature, and leave out anharmonicity and thermal expansion.", "An instability between the calculated wavevectors could be missed, as could a weak one to a uniform strain.", "The Debye temperature is that of a Debye spectrum with the same mean frequency, and can lie far from the usual one, which rests on the sound waves.", "The dispersion's lines are in the reciprocal axes of the conventional cell, and run from Γ up to the wave that doubles the primitive cell. A point with * is interpolated, which is least sure for the lowest branches, and can make a real mode imaginary. At ζ = 0 the longitudinal modes have their shift for that direction.", "The remaining notes are on the crystal's structure and ground state.", "The gap of an oxide of Zn, Cd, In or tetravalent Sn in r²SCAN is often half the real one."], "caution": "The crystal's structure or ground state is in some doubt; see the notes after the results.", "values": {"has_imaginary_modes": false, "highest_frequency_cm-1": 738, "optical_frequencies_at_gamma_cm-1": [110, 110, 292, 292, 365, 414, 478, 478, 652], "highest_longitudinal_frequency_at_gamma_cm-1": 737, "frequencies_at_zone_boundary_cm-1": {"A": [57, 57, 101, 101, 202, 293, 293, 334, 477, 477, 534, 738], "M": [103, 170, 191, 201, 266, 351, 354, 442, 491, 516, 543, 624], "L": [114, 147, 176, 203, 277, 333, 351, 472, 484, 490, 539, 631]}, "dispersion_cm-1": {"(ζ, 0, 0)": {"ζ = 0": [0, 0, 0, 110, 110, 292, 365, 395, 414, 478, 630, 652], "ζ = 1/8*": [39, 51, 89, 130, 170, 306, 356, 403, 419, 480, 626, 647], "ζ = 1/4*": [74, 103, 150, 163, 260, 332, 347, 386, 457, 485, 609, 638], "ζ = 3/8*": [96, 149, 184, 188, 277, 349, 353, 411, 490, 490, 577, 628], "ζ = 1/2": [103, 170, 191, 201, 266, 351, 354, 442, 491, 516, 543, 624]}, "(ζ, ζ, 0)": {"ζ = 0": [0, 0, 0, 110, 110, 292, 365, 395, 414, 478, 630, 652], "ζ = 1/6": [106, 118, 151, 212, 256, 320, 371, 383, 460, 495, 599, 634], "ζ = 1/4*": [136, 168, 182, 259, 276, 334, 384, 421, 476, 515, 552, 623], "ζ = 1/3": [155, 181, 190, 244, 307, 359, 412, 412, 491, 511, 525, 619], "ζ = 1/2": [103, 170, 191, 201, 266, 351, 354, 442, 491, 516, 543, 624]}, "(0, 0, ζ)": {"ζ = 0": [0, 0, 0, 110, 110, 292, 292, 412, 478, 478, 515, 737], "ζ = 1/8*": [20, 20, 66, 109, 109, 292, 292, 403, 478, 478, 519, 737], "ζ = 1/4*": [39, 39, 106, 106, 128, 292, 292, 379, 477, 477, 526, 738], "ζ = 3/8*": [52, 52, 103, 103, 179, 293, 293, 350, 477, 477, 532, 738], "ζ = 1/2": [57, 57, 101, 101, 202, 293, 293, 334, 477, 477, 534, 738]}}, "density_of_states": {"bin_width_cm-1": 40, "percent_of_modes": [0, 2, 7, 10, 11, 3, 8, 3, 10, 7, 5, 7, 10, 4, 4, 5, 2, 1, 0]}, "mean_frequency_cm-1": 345, "mean_frequency_by_element_cm-1": {"Mg": 328, "Zn": 182, "O": 435}, "debye_temperature_of_the_mean_frequency_K": 662, "widest_gap_cm-1": 0, "zero_point_energy_meV_per_atom": 64.2, "vibrational_free_energy_meV_per_atom": {"50 K": 64, "100 K": 63, "200 K": 54, "298 K": 38, "600 K": -48, "1000 K": -217}, "vibrational_entropy_J_per_K_mol_atoms": {"50 K": 1.0, "100 K": 4.4, "200 K": 12.2, "298 K": 19.2, "600 K": 34.4, "1000 K": 46.6}, "isochoric_heat_capacity_J_per_K_mol_atoms": {"50 K": 2.6, "100 K": 7.6, "200 K": 15.4, "298 K": 19.4, "600 K": 23.3, "1000 K": 24.3}, "isochoric_specific_heat_at_298_K_J_per_g_K": 0.638, "mean_on_site_force_constant_N_per_m": {"Mg": 181, "Zn": 179, "O": 198}, "rms_displacement_along_one_axis_at_298_K_Å": {"Mg": 0.082, "Zn": 0.085, "O": 0.08}, "rms_displacement_along_one_axis_at_0_K_Å": {"Mg": 0.051, "Zn": 0.043, "O": 0.055}, "rms_displacement_by_axis_at_298_K_Å": {"Mg": {"c": 0.081, "perpendicular to c": 0.082}, "Zn": {"c": 0.071, "perpendicular to c": 0.091}, "O": {"c": 0.075, "perpendicular to c": 0.083}}}, "structure": {"cell": {"a": 3.092, "c": 5.162}, "sites": [["Mg", "1a", 0, 0, 0], ["Zn", "1b", "1/3", "2/3", 0.4734], ["O", "1b", "1/3", "2/3", 0.834], ["O", "1c", "2/3", "1/3", 0.2823]], "relaxed_in": "r²SCAN", "starting_structure": "a calculated one from the Alexandria database"}, "ground_state": {"method": "r²SCAN", "program": "dft", "energy_above_hull_meV_per_atom": 89, "magnetic_order": "none"}, "notes_on_the_results": {"notes": ["The zone's boundary is listed only where a wave doubles the cell. The softest mode there has 71% of its kinetic energy on Zn, 17% on O and 12% on Mg, and moves the atoms mostly perpendicular to c. Zn moves furthest.", "The spectrum has no gap wider than 6 cm⁻¹.", "The remaining notes are on the crystal's structure and ground state.", "Another structure of this formula, one from the Materials Project in space group R-3m, lies 39 meV per atom below the crystal."]}, "run_times": {"this_property": ["r²SCAN single point, 29 runs: from 11 s (4 atoms, 648 k-points) to 28 s (8 atoms, 324 k-points) on 4 vCPUs (AMD EPYC), summing to 10 min.", "r²SCAN single point, 21 runs: from 10 s (12 atoms, 6×6×6 k-mesh) to 26 s (24 atoms, 108 k-points) on 16 vCPUs, summing to 5.7 min.", "r²SCAN DFPT permittivity and Born charges with their ground state (4 atoms, 450 k-points, further k-points of its own for the field's response): 18 s on 4 vCPUs (AMD EPYC).", "phonopy, phonon spectrum and thermal properties from given force constants (4 atoms): 3 s on 4 vCPUs (Intel Xeon).", "phonopy, phonon density of states from given force constants (4 atoms): 2 s on 4 vCPUs (Intel Xeon).", "phonopy, phonon dispersion from given force constants (4 atoms): 2 s on 4 vCPUs (Intel Xeon).", "Together these used 2.2 vCPU-hours."]}}